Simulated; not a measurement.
{"formula": "AgGaTeSe", "space_group": "Cc", "property": "quasiparticle band gap", "method": {"name": "G₀W₀ from r²SCAN with the DFT code's correction for the incomplete basis, without phonons or spin–orbit coupling, but for the values that name the coupling", "program": "The DFT code, with the basis correction from", "known_error": "In our tests on 29 compounds of Ag, G₀W₀ from r²SCAN with the basis correction and the self-energy's diagonal alone missed 16 measured band gaps by 0.2 eV on average (by 7% in the median) and by 0.4 at worst, and was too wide in 4 and too narrow in 12. It lay from 0.27 eV below to 0.70 eV above the 13 measured optical gaps, which excitons can lower, and differed from them by 9% in the median. Spin–orbit coupling was included in those tests."}, "notes": ["For the gap with spin–orbit coupling, each band edge is moved as the coupling moves it in r²SCAN."], "values": {"band_gap_eV": 1.49, "gap_type": "direct", "valence_top_at": "Γ", "conduction_bottom_at": "Γ", "least_direct_gap_eV": 1.49, "numerical_error_eV": 0.25, "quasiparticle_weight_at_valence_top": 0.76, "quasiparticle_weight_at_conduction_bottom": 0.78, "gap_between_the_same_states_in_r²SCAN_eV": 0.81, "gap_between_the_same_states_with_bare_exchange_eV": 6.6, "band_gap_with_spin_orbit_eV": 1.4, "least_direct_gap_with_spin_orbit_eV": 1.4}, "structure": {"cell": {"a": 8.706, "b": 8.704, "c": 7.113, "beta": 126.12}, "sites": [["Ag", "4a", 0, 0.135, 0], ["Ga", "4a", 0.0229, 0.3848, 0.4991], ["Te", "4a", 0.152, 0.1351, 0.7505], ["Se", "4a", 0.1268, 0.3899, 0.2485]], "relaxed_in": "r²SCAN+rVV10", "starting_structure": "a calculated one from the Open Quantum Materials Database"}, "ground_state": {"method": "r²SCAN+rVV10", "program": "dft", "energy_above_hull_meV_per_atom": 12, "band_gap_eV": 0.78, "band_gap_with_spin_orbit_eV": 0.69, "magnetic_order": "none"}, "notes_on_the_results": {"notes": ["G₀W₀ starts from r²SCAN without rVV10, whose gap on this structure is 0.81 eV.", "On 64 k-points, with the screening and the empty bands cut off at 100 eV, G₀W₀'s gap is an unconverged 1.28 eV between the final edge states. Extrapolating the mesh, from 27 and 64 points, changes that by +0.05 eV. The DFT code's own correction for the incomplete basis, taken from two further runs on that finer mesh, one without it and one with it and with the program's own choice of bands and screening cutoff, changes it by +0.16 eV. The numerical error is about ±0.25 eV, mostly from the basis. The basis's share of that error isn't measured for this crystal, but is taken as 40% of the correction, and at least 0.25 eV.", "The compact d levels of Ag converge very slowly with the basis in GW, so where they form a band edge, the gap rests on the DFT code's correction for that basis, and may be off by a few tenths of an eV.", "As is usual, this G₀W₀ takes only the self-energy's diagonal, and linearises the quasiparticle equation. The weights Z are from the runs without the basis correction.", "The DFT code gives the quasiparticle levels and their correction for the basis, and our own scripts extrapolate them in k-points and interpolate them onto a denser mesh of k-points."]}, "run_times": {"this_property": ["G₀W₀@r²SCAN quasiparticle energies with their ground state, 2 runs (8 atoms, 558 bands, 100 eV screening cutoff): 24 s (3×3×3 k-mesh) and 64 s (4×4×4 k-mesh) on 16 vCPUs (AMD EPYC).", "r²SCAN+rVV10 single point with band energies, 2 runs (8 atoms, 5×5×5 k-mesh): 19 s (bands at 2 k-points) and 31 s (bands at 25 k-points) on 4 vCPUs (AMD EPYC).", "G₀W₀@r²SCAN quasiparticle energies without the basis correction, with their ground state (8 atoms, 4×4×4 k-mesh, 558 bands, 100 eV screening cutoff): 2.9 min on 4 vCPUs (Intel Xeon).", "G₀W₀@r²SCAN quasiparticle energies with the basis correction, with their ground state (8 atoms, 4×4×4 k-mesh, 353 bands, 100 eV screening cutoff): 2.4 min on 4 vCPUs (Intel Xeon).", "r²SCAN single point, 2 runs (8 atoms): 15 s (48 k-points) and 31 s (180 k-points) on 4 vCPUs (AMD EPYC).", "r²SCAN single point with band energies (8 atoms, 5×5×5 k-mesh, bands at 171 k-points): 18 s on 16 vCPUs (AMD EPYC).", "r²SCAN single point with band energies, 2 runs (8 atoms, 5×5×5 k-mesh): 20 s (bands at 5 k-points) and 22 s (bands at 2 k-points) on 4 vCPUs (AMD EPYC).", "r²SCAN+SOC single point with band energies (8 atoms, 75 k-points, with a search for the band edges over many further k-points): 33 s on 16 vCPUs (AMD EPYC).", "Together these used 67 vCPU-minutes."]}}